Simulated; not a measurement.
{"formula": "NiAuZn", "space_group": "P2_1/m", "property": "Bader charges", "method": {"name": "r²SCAN, with Bader's analysis of the density", "program": "our DFT code", "known_error": "In our tests on over 100 crystals, our DFT code's and VASP's mean charges of an element differed by 0.01 e in the median, and by about 0.3 e at most, in perchlorates, where our DFT code's match a calculation with all the electrons."}, "notes": ["A Bader charge is not an oxidation state: in a salt it's usually smaller, and in an alloy it also counts how the atoms share the space.", "Our own script averages the atoms' charges, and gives any maximum of the density on a bond between two like atoms of a non-metal or metalloid to those atoms.", "Electrons between the atoms, as in an electride, count as an atom's unless the density has a maximum there.", "The values leave out spin–orbit coupling."], "values": {"mean_charges_e": {"Ni": 0.06, "Au": -0.56, "Zn": 0.51}, "mean_basin_volumes_Å3": {"Ni": 11.3, "Au": 18.9, "Zn": 11.3}}, "structure": {"cell": {"a": 3.733, "b": 3.873, "c": 6.03, "beta": 107.82}, "sites": [["Ni", "2e", 0.2479, 0.25, 0.496], ["Au", "2e", 0.9082, 0.25, 0.8208], ["Zn", "2e", 0.6071, 0.25, 0.2115]], "relaxed_in": "r²SCAN", "starting_structure": "a calculated one from the Alexandria database"}, "ground_state": {"method": "r²SCAN", "program": "our DFT code", "energy_above_hull_meV_per_atom": 36, "magnetic_order": "none"}, "notes_on_the_results": {"notes": ["The remaining notes are on the crystal's structure and ground state.", "The crystal's structure is within 0.1 Å of space group Cmcm."]}, "run_times": {"this_property": ["Our DFT code, r²SCAN single point with Bader charges (6 atoms, 1,078 k-points): 46 s on 4 vCPUs (AMD EPYC)."]}}